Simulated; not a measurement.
{"formula": "CoGa2GeO6", "space_group": "C2/c", "property": "band gap and magnetic moments under pressure", "method": {"name": "r²SCAN+U (U = 2.3 eV on Co), from cells of slightly less and more volume with the shape and atoms relaxed, at 0 K", "program": "dft", "known_error": "In our tests of r²SCAN on nine mostly stiff crystals without moments, the gap's dE/d ln V was on average 1.0 eV from the measured one and its dE/dP 7 meV per GPa, though a soft crystal's error per GPa can be many times that, and those tests say nothing of a magnet's slopes."}, "notes": ["The remaining notes are on the crystal's structure and ground state.", "In our tests on oxides, the gap in r²SCAN with a U missed measured ones by 0.5 eV on average, and was about as often too wide as too narrow.", "r²SCAN+U can choose the wrong magnetic order, or give one to a crystal that really has none."], "structure": {"cell": {"a": 9.339, "b": 8.837, "c": 5.157, "beta": 97.81}, "sites": [["Co", "4e", 0, 0.0871, 0.25], ["Ga", "8f", 0.1865, 0.4028, 0.2951], ["Ge", "4e", 0, 0.7348, 0.25], ["O", "8f", 0.1044, 0.2555, 0.0805], ["O", "8f", 0.1147, 0.1035, 0.6321], ["O", "8f", 0.129, 0.4136, 0.63]], "relaxed_in": "r²SCAN+U (U = 2.3 eV on Co)", "starting_structure": "a calculated one from the Alexandria database"}, "values": {"gap_slope_with_pressure_meV_per_GPa": 16.5, "gap_slope_with_log_volume_eV": -3.05, "least_direct_gap_slope_with_log_volume_eV": -3.08, "log_moment_slope_with_log_volume": 0.01, "hydrostatic_bulk_modulus_GPa": 185}, "ground_state": {"method": "r²SCAN+U", "program": "dft", "energy_above_hull_meV_per_atom": 35, "band_gap_eV": 1.83, "magnetic_order": "antiferromagnetic"}, "notes_on_the_results": {"notes": ["With 2% less and more volume (steps of 0.02 in ln V), and the shape and atoms relaxed, in the same magnetic order, the pressure changes by +3.87 and −3.55 GPa, which is a bulk modulus of 185 GPa. Each 1% of volume changes a by 0.36%, b by 0.40% and c by 0.26%, and the angles too.", "The r²SCAN+U gap changes by +63 meV when squeezed and by −60 meV when stretched, so dE/d ln V is −3.05 eV and dE/dP is 16.5 meV per GPa.", "The least direct gap changes by +63 meV when squeezed and by −60 meV when stretched, so its dE/d ln V is −3.08 eV and its dE/dP is 16.6 meV per GPa.", "The integral of the spin density's size, which is 0.30 μB per atom, changes by −0.02% when squeezed and by +0.02% when stretched, so d ln m/d ln V is 0.01."]}, "run_times": {"this_property": ["r²SCAN+U relaxation in a fixed cell, 7 runs (40 atoms, 96 k-points, spin-polarised): from 51 s (2 steps) to 1.9 min (5 steps) on 16 vCPUs (AMD EPYC), summing to 8.9 min.", "r²SCAN+U single point with band energies, 3 runs (40 atoms, 96 k-points, bands at 56 k-points, spin-polarised): 59 to 72 s each on 16 vCPUs (AMD EPYC), summing to 3.3 min.", "Together these used 3.3 vCPU-hours."]}}